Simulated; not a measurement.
{"subject": "A step of wet etching: the Si–H bond of Si(SiH₃)₃–H, attacked in water by OH⁻, with 4 further water molecules", "context": "The cluster is a free molecule that stands for one site of silicon, with no lattice to hold it. The etchant is met in TMAH, KOH and ammonia baths. Clusters and etchants are crossed systematically, so this needn't be a workable etch, and one step's rate isn't a film's etch rate.", "cluster_smiles": "[SiH3][Si:1]([SiH3])([SiH3])[H:2]", "etchant_smiles": "[OH-:3]", "numbered_atoms": "1 is the centre, 2 leaves it, and 3 or an atom like it attacks. Protons on N, O, S and halogens are free to move, so the names are of the starting forms.", "total_charge": -1, "method": {"search": "A learned potential (OrbMol-v2), with a correction for the solvent that we fitted to DFT, searched at random for the complexes, intermediates and saddles, with protons passing directly or by way of the other molecules. It kept only paths on which the named etchant breaks the named bond, though a water may bind the centre too, and which leave the cluster's other bonds whole. So an attack by another of the molecules, on another bond or on a capping group may be faster. Most of that search ran on a quicker network that we taught to copy the potential, which then refined the lowest. All structures are closed shells, so no path by way of radicals, or of the solid's own electrons and holes, was searched.", "structures_and_vibrations": "B3LYP-D4 in PySCF, in a C-PCM continuum of water with SMD's radii (but at least 2 Å for metals), then converged the lowest candidates, followed each saddle downhill to both its ends by relaxations in short steps, and gave the vibrations, by differences of its forces. Its basis is def2-SVP on H to F, and def2-TZVP on heavier atoms without the main groups' f functions, with diffuse functions on N, chalcogens and halogens. Every structure, vibration and energy here is from DFT or beyond. ", "energies": "Final energies are single points by PySCF, in the def2-TZVPD basis with density fitting, in SMD's continuum of water at 25 °C, with SMD18's radii for Br and I and at least 2 Å for each metal. Elements past Kr have def2's scalar-relativistic core potentials, and there is no other relativity, no spin–orbit coupling and no counterpoise correction. The second continuum is C-PCM, with 1.2 times the van der Waals radii (1.32 Å for H, and at least 2.4 Å for metals) and no surface tensions. The values in a vacuum are on the same structures. There most ions with two or more negative charges don't bind their last electrons, which only the basis holds in. CCSD(T) is a composite estimate of its basis limit in a vacuum, with ωB97M-V's solvation energy added: Hartree–Fock in quadruple zeta, MP2's correlation extrapolated from triple and quadruple zeta (both by PySCF), and Psi4's DLPNO-CCSD(T) less its local MP2 in triple zeta, with its normal cut-offs, but for a tight one on pairs and looser ones on triples. The bases are jun-cc-pV(n+d)Z for H, B to F and Al to Cl, cc-pwCVnZ for the d block, and aug-cc-pwCVnZ less its highest diffuse shell for the heavier p block, with core potentials from Cu on. The d block's outer cores and the heavier p block's d shells are correlated, and other cores are frozen. On 14 small reactions of ours, the local approximation was 0.014 eV (0.6% of their mean size) from canonical CCSD(T) on average, and at most 0.04 eV (3%), and bound every complex a little too weakly.", "charges_and_bond_orders": "Charges, Wiberg's bond orders (both in intrinsic atomic orbitals) and frontier levels are ωB97M-V's in SMD. Atoms are numbered by their lines in that point's own structure, and angles are in degrees.", "free_energies": "A free energy adds to each method's energy the zero-point and thermal terms of a rigid rotor and harmonic oscillator, with Grimme's free-rotor entropy for soft modes, at 1 mol/L. Each state is the lowest arrangement that was found for it, with no symmetry number or entropy of conformers, so values are for one bond. Changes of conformer and of hydrogen bonds, the moves of protons away from an intermediate's centre or within the reactants' and products' complexes, and a metal's uptake of water are all taken to be fast.", "barriers_and_rates": "The barrier is the largest rise in free energy along the path, from the separate reactants, their complex, or any intermediate that is reached before that rise's top. B3LYP-D4, with estimated thermal terms, judges which minima off the path are so reached. But where such a minimum seemed deep enough to raise the barrier, and its way in lay within about 30 kJ/mol of that top, ωB97M-V at 25 °C settles it for all methods. Every method's barrier is along the path that is lowest by ωB97M-V, which needn't be its own lowest. Rates are Eyring's, with no tunnelling or recrossing. The continuum is that of pure water at 25 °C at every temperature, which is a rough stand-in for a hot or concentrated bath, and its own entropy is counted in the energy. Bringing molecules together costs a gas's entropy here, so a barrier from the separate reactants probably grows too fast with temperature, by roughly 15 kJ/mol in 100 K, and these rates give no reliable activation energy."}, "known_errors": "These calculations missed their check against measurements, in every method. On 31 measured rates of molecules in water, ωB97M-V's barriers are 13 kJ/mol (17%) off on average, which is over a hundredfold in rate. It orders 49 of 53 clearly different pairs of molecules' rates rightly, but its differences are about as far off as the measured ones are large. Against 19 etch rates of Si, Ge and their compounds, each taken as one site's barrier, it's 27 kJ/mol (30%) off, and orders only 16 of 21 clear pairs rightly, so it doesn't predict selectivities. Its 22 activation energies are 30 kJ/mol (51%) too low on average. No molecule tested an oxidation, fluoride's attack on Si, or any bond of Si or Ge but Si–O, and nothing tested HfO₂, ZrO₂, a low-k film or any III–V compound but AlN. For Si–Si and Si–H bonds, ωB97M-V's barriers are 4 kJ/mol (5%) off on average against five etch rates of silicon, in baths with no oxidant. Water's own path also runs in such a bath, so a barrier above water's doesn't mean that this etchant slows the step. In our own tests, three new searches in place of the one, with an earlier and less thorough way of following them up, moved 102 barriers by 4 kJ/mol (6%) on average, 13 of them by over 10, and by at most 26. Converging and vibrating the structures again in a triple-zeta basis on every atom moved 21 smaller cases' barriers by 1.2 kJ/mol (1.4%) on average, and by at most 4. The forces leave out the grid's response. Adding it, on a finer grid, moved 34 structures' free energies by 0.3 kJ/mol on average (0.4% of a typical barrier), and by at most 3.", "separate_reactants": {"about": "The zero of every level is the cluster alone at 1 mol/L, and the etchant together with its waters at 1 mol/L, each in the continuum. The etchant's waters are arranged as in a further search, for forms with fewer hydrogen bonds, whose softer vibrations lower the free energy. ", "cluster": {"centre": "Si2", "centre's_charge": -0.0, "centre's_neighbours": [{"atoms": "Si2–H8", "group": "H, which leaves", "length_ang": 1.491, "bond_order": 0.96, "charge": -0.09}, {"atoms": "Si2–Si1", "group": "SiH₃", "length_ang": 2.346, "bond_order": 1.0, "charge": 0.41, "angle_from_the_leaving_atom": 109}, {"atoms": "Si2–Si3", "group": "SiH₃", "length_ang": 2.346, "bond_order": 1.0, "charge": 0.41, "angle_from_the_leaving_atom": 109}, {"atoms": "Si2–Si4", "group": "SiH₃", "length_ang": 2.346, "bond_order": 1.0, "charge": 0.41, "angle_from_the_leaving_atom": 109}], "highest_filled_eV": -9.767, "lowest_empty_eV": 1.078}, "etchant_with_its_waters": {"molecules": "OH⁻ + 4 H₂O", "highest_filled_eV": -9.997}}, "mechanism": "associative: the centre takes a new group, and the bond breaks afterwards", "lowest_path_found": [{"point": "the reactants' complex", "molecules": "Si₄H₁₀ + OH⁻ + 4 H₂O", "free_energy_at_25_C_kJ_per_mol": {"ωB97M-V": 33.6, "PBE0-D3(BJ)": 32.0, "r²SCAN-D4": 31.7, "LC-ωPBE-D3(BJ)": 34.4, "CCSD(T)": 38.8, "ωB97M-V in C-PCM": 36.4}, "energy_without_thermal_terms_by_ωB97M-V_kJ_per_mol": -23.7, "centre": "Si2", "centre's_charge": -0.0, "centre's_neighbours": [{"atoms": "Si2–H5", "group": "H, which leaves", "length_ang": 1.485, "bond_order": 0.96, "charge": -0.09}, {"atoms": "Si2–Si1", "group": "SiH₃", "length_ang": 2.345, "bond_order": 1.0, "charge": 0.4, "angle_from_the_leaving_atom": 111}, {"atoms": "Si2–Si3", "group": "SiH₃", "length_ang": 2.346, "bond_order": 1.0, "charge": 0.41, "angle_from_the_leaving_atom": 109}, {"atoms": "Si2–Si4", "group": "SiH₃", "length_ang": 2.346, "bond_order": 1.0, "charge": 0.4, "angle_from_the_leaving_atom": 111}]}, {"point": "saddle 1", "what": "Between the two ends of its descents, Si2–O9 forms.", "unstable_mode_per_cm": "110i", "that_mode_mostly_changes": ["Si2–O9"], "free_energy_at_25_C_kJ_per_mol": {"ωB97M-V": 56.2, "PBE0-D3(BJ)": 59.5, "r²SCAN-D4": 58.4, "LC-ωPBE-D3(BJ)": 63.4, "CCSD(T)": 67.4, "ωB97M-V in C-PCM": 47.5}, "energy_without_thermal_terms_by_ωB97M-V_kJ_per_mol": -12.0, "centre": "Si2", "centre's_charge": 0.12, "centre's_neighbours": [{"atoms": "Si2–H5", "group": "H, which leaves", "length_ang": 1.55, "bond_order": 0.81, "charge": -0.23}, {"atoms": "Si2–Si1", "group": "SiH₃", "length_ang": 2.338, "bond_order": 0.99, "charge": 0.4, "angle_from_the_leaving_atom": 93}, {"atoms": "Si2–Si3", "group": "SiH₃", "length_ang": 2.337, "bond_order": 0.98, "charge": 0.4, "angle_from_the_leaving_atom": 98}, {"atoms": "Si2–Si4", "group": "SiH₃", "length_ang": 2.34, "bond_order": 0.99, "charge": 0.4, "angle_from_the_leaving_atom": 94}, {"atoms": "Si2–O9", "group": "OH", "length_ang": 2.259, "bond_order": 0.18, "charge": -0.9, "hydrogen_bonds_accepted": 2, "angle_from_the_leaving_atom": 178}]}, {"point": "intermediate 1", "what": "an adduct", "molecules": "Si₄H₁₁O⁻ + 4 H₂O", "free_energy_at_25_C_kJ_per_mol": {"ωB97M-V": 44.2, "PBE0-D3(BJ)": 47.3, "r²SCAN-D4": 48.2, "LC-ωPBE-D3(BJ)": 52.9, "CCSD(T)": 54.3, "ωB97M-V in C-PCM": 35.1}, "energy_without_thermal_terms_by_ωB97M-V_kJ_per_mol": -24.3, "centre": "Si2", "centre's_charge": 0.26, "centre's_neighbours": [{"atoms": "Si2–H5", "group": "H, which leaves", "length_ang": 1.612, "bond_order": 0.68, "charge": -0.29}, {"atoms": "Si2–Si1", "group": "SiH₃", "length_ang": 2.343, "bond_order": 0.96, "charge": 0.36, "angle_from_the_leaving_atom": 85}, {"atoms": "Si2–Si3", "group": "SiH₃", "length_ang": 2.343, "bond_order": 0.96, "charge": 0.36, "angle_from_the_leaving_atom": 85}, {"atoms": "Si2–Si4", "group": "SiH₃", "length_ang": 2.343, "bond_order": 0.96, "charge": 0.36, "angle_from_the_leaving_atom": 85}, {"atoms": "Si2–O9", "group": "OH", "length_ang": 1.906, "bond_order": 0.35, "charge": -0.88, "hydrogen_bonds_accepted": 2, "angle_from_the_leaving_atom": 177}]}, {"point": "saddle 2", "what": "Between the two ends of its descents, Si2–H5 breaks and H23 moves from O8 to H5.", "unstable_mode_per_cm": "506i", "that_mode_mostly_changes": ["O8–H23", "H5–H23"], "free_energy_at_25_C_kJ_per_mol": {"ωB97M-V": 82.4, "PBE0-D3(BJ)": 74.3, "r²SCAN-D4": 70.1, "LC-ωPBE-D3(BJ)": 85.2, "CCSD(T)": 97.0, "ωB97M-V in C-PCM": 78.7}, "energy_without_thermal_terms_by_ωB97M-V_kJ_per_mol": 25.0, "centre": "Si2", "centre's_charge": 0.47, "centre's_neighbours": [{"atoms": "Si2–H5", "group": "H₂, which leaves", "length_ang": 2.136, "bond_order": 0.14, "charge": -0.28}, {"atoms": "Si2–Si1", "group": "SiH₃", "length_ang": 2.345, "bond_order": 0.95, "charge": 0.36, "angle_from_the_leaving_atom": 74}, {"atoms": "Si2–Si3", "group": "SiH₃", "length_ang": 2.344, "bond_order": 0.95, "charge": 0.36, "angle_from_the_leaving_atom": 71}, {"atoms": "Si2–Si4", "group": "SiH₃", "length_ang": 2.338, "bond_order": 0.97, "charge": 0.39, "angle_from_the_leaving_atom": 73}, {"atoms": "Si2–O7", "group": "OH", "length_ang": 1.712, "bond_order": 0.64, "charge": -0.93, "hydrogen_bonds_accepted": 0, "angle_from_the_leaving_atom": 176}], "other_changing_bonds": [{"atoms": "H5–H23", "length_ang": 0.969, "bond_order": 0.52}, {"atoms": "O8–H23", "length_ang": 1.304, "bond_order": 0.36}]}, {"point": "the products' complex", "molecules": "Si₄H₉O⁻ + H₂ + 4 H₂O", "free_energy_at_25_C_kJ_per_mol": {"ωB97M-V": -43.8, "PBE0-D3(BJ)": -38.9, "r²SCAN-D4": -48.8, "LC-ωPBE-D3(BJ)": -38.1, "CCSD(T)": -43.5, "ωB97M-V in C-PCM": -51.9}, "energy_without_thermal_terms_by_ωB97M-V_kJ_per_mol": -80.1, "centre": "Si2", "centre's_charge": 0.57, "centre's_neighbours": [{"atoms": "Si2–H5", "group": "H₂, which leaves", "length_ang": 4.165, "bond_order": 0, "charge": 0.0}, {"atoms": "Si2–Si1", "group": "SiH₃", "length_ang": 2.362, "bond_order": 0.93, "charge": 0.32}, {"atoms": "Si2–Si3", "group": "SiH₃", "length_ang": 2.361, "bond_order": 0.93, "charge": 0.31}, {"atoms": "Si2–Si4", "group": "SiH₃", "length_ang": 2.361, "bond_order": 0.93, "charge": 0.32}, {"atoms": "Si2–O6", "group": "O", "length_ang": 1.622, "bond_order": 0.89, "charge": -1.01, "hydrogen_bonds_accepted": 3}]}], "barrier": {"at_25_C_kJ_per_mol": {"ωB97M-V": 82.4, "PBE0-D3(BJ)": 74.3, "r²SCAN-D4": 70.1, "LC-ωPBE-D3(BJ)": 85.2, "CCSD(T)": 97.0, "ωB97M-V in C-PCM": 78.7}, "range_over_the_methods_kJ_per_mol": 26.9, "that_range_as_percent_of_ωB97M-V's_barrier": 33, "by_ωB97M-V_it_runs": "from the separate reactants to saddle 2", "its_parts_by_ωB97M-V_kJ_per_mol": {"energy_in_a_vacuum": -27.5, "the_continuum": 52.5, "zero_point_energy": -0.9, "thermal_enthalpy": -3.4, "minus_T_times_entropy": 61.7}, "the_same_rise_by_the_structures'_B3LYP-D4_kJ_per_mol": 89.9}, "rates": [{"celsius": 25, "barrier_by_ωB97M-V_kJ_per_mol": 82.4, "log10_of_the_rate_per_second_with_1_mol_per_L_of_etchant": {"ωB97M-V": -1.6, "PBE0-D3(BJ)": -0.2, "r²SCAN-D4": 0.5, "LC-ωPBE-D3(BJ)": -2.1, "CCSD(T)": -4.2, "ωB97M-V in C-PCM": -1.0}, "log10_of_the_dilute_rate_constant_from_the_separate_reactants_by_ωB97M-V_L_per_mol_s": -1.6}, {"celsius": 80, "barrier_by_ωB97M-V_kJ_per_mol": 93.1, "log10_of_the_rate_per_second_with_1_mol_per_L_of_etchant": {"ωB97M-V": -0.9, "PBE0-D3(BJ)": 0.3, "r²SCAN-D4": 0.9, "LC-ωPBE-D3(BJ)": -1.3, "CCSD(T)": -3.1, "ωB97M-V in C-PCM": -0.4}}], "net_reaction": {"about": "That bond's reaction with the neutral reagent, between separate molecules in the continuum with no explicit water, each at 1 mol/L but for water, which is pure. Against eight measured equilibria, ωB97M-V's net reactions are 28 kJ/mol (109%) too favourable for the four in which HF replaces a borate's OH, and 6 (47%) off on average for the rest.", "smiles": "O + [SiH3][SiH]([SiH3])[SiH3] >> O[Si]([SiH3])([SiH3])[SiH3] + [H][H]", "free_energy_at_25_C_kJ_per_mol": {"ωB97M-V": -34.3, "PBE0-D3(BJ)": -27.4, "r²SCAN-D4": -38.5, "LC-ωPBE-D3(BJ)": -30.3, "CCSD(T)": -31.4, "ωB97M-V in C-PCM": -41.6}, "energy_without_thermal_terms_by_ωB97M-V_kJ_per_mol": -20.8}, "other_saddles_or_held_points": {"about": "These are the structures' own B3LYP-D4 energies, with no thermal terms, above the reactants' complex. None is on the paths above.", "list": [{"between": ["the products' complex", "an intermediate with the bond broken and a new group on the centre"], "is_a_saddle": true, "energy_kJ_per_mol": 41.9, "changing_bonds_ang": ["H–H 1.16", "O–H 1.12"]}, {"between": ["intermediate 1", "an intermediate with the bond broken and a new group on the centre"], "is_a_saddle": true, "energy_kJ_per_mol": 60.4, "changing_bonds_ang": ["Si–H 2.19"]}]}, "starts_in_the_search": 8458, "series": ["Si–H, with H or SiH₃ on the centre, in which what changes is the number of SiH₃ groups on the centre", "Si–H, with OH or SiH₃ on the centre, in which what changes is the number of SiH₃ groups on the centre", "Si–H, with F or SiH₃ on the centre, in which what changes is the number of SiH₃ groups on the centre", "Si–H, with SiH₃ or GeH₃ on the centre, in which what changes is the number of GeH₃ groups on the centre", "M–H with three M′H₃ groups, in which what changes is the elements M and M′", "Si–H, with SiH₃ or OSiH₃ on the centre, in which what changes is the number of OSiH₃ groups on the centre", "Si(SiH₃)₃–H with each etchant"], "structures_ang": {"the separate cluster": ["Si -0.854 -2.035 -0.219", "Si -0.554 0.232 0.304", "Si -0.176 1.452 -1.663", "Si 1.281 0.477 1.745", "H 0.366 -2.557 -0.890", "H -1.093 -2.835 1.012", "H -2.010 -2.222 -1.136", "H -1.780 0.748 0.977", "H 1.048 0.942 -2.337", "H 0.017 2.896 -1.365", "H -1.322 1.314 -2.602", "H 1.491 1.907 2.096", "H 1.077 -0.292 3.001", "H 2.510 -0.028 1.078"], "the reactants' complex": ["Si -1.759 -1.797 0.440", "Si -0.729 -0.417 -1.152", "Si -2.307 0.188 -2.779", "Si 0.996 -1.624 -2.187", "H -0.194 0.810 -0.509", "O 2.148 -0.852 1.695", "O 0.689 1.130 2.502", "O 3.159 0.803 -0.320", "O 1.508 2.824 0.713", "O -1.887 1.472 2.237", "H -0.863 -2.024 1.604", "H -3.039 -1.222 0.928", "H -2.053 -3.115 -0.184", "H -2.880 -1.035 -3.402", "H -1.685 1.010 -3.851", "H -3.419 0.971 -2.176", "H 0.390 -2.736 -2.969", "H 1.931 -2.214 -1.195", "H 1.770 -0.768 -3.124", "H -2.323 0.719 2.659", "H 0.957 1.405 3.391", "H 1.550 -1.573 1.453", "H 2.620 1.584 -0.058", "H 2.850 0.112 0.310", "H 0.750 2.952 0.123", "H 1.169 2.189 1.440", "H -0.893 1.310 2.368", "H 1.544 -0.102 2.046"], "saddle 1": ["Si -0.756 0.423 -1.922", "Si 0.481 -1.436 -1.229", "Si -0.624 -3.217 -0.196", "Si 2.805 -1.280 -1.002", "H 0.551 -2.016 -2.664", "O 1.522 1.750 0.600", "O -2.072 -0.170 1.770", "O -2.478 2.560 2.030", "O 0.326 -0.537 0.838", "O -0.247 3.777 0.833", "H -1.219 1.363 -0.870", "H -1.969 -0.046 -2.654", "H 0.040 1.215 -2.905", "H -2.023 -2.846 0.160", "H -0.713 -4.434 -1.056", "H 0.048 -3.632 1.068", "H 3.298 -1.138 0.395", "H 3.460 -2.495 -1.571", "H 3.334 -0.120 -1.775", "H 2.245 1.775 1.243", "H -2.675 -0.581 1.133", "H -1.139 -0.334 1.395", "H -1.704 2.984 1.596", "H -2.334 1.591 1.912", "H 1.070 0.843 0.730", "H 0.821 -1.071 1.478", "H 0.416 3.041 0.742", "H -0.463 4.030 -0.077"], "intermediate 1": ["Si -0.771 0.432 -1.861", "Si 0.450 -1.319 -0.897", "Si -0.646 -3.289 -0.257", "Si 2.784 -1.361 -1.102", "H 0.438 -1.953 -2.379", "O 1.599 1.890 0.661", "O -2.064 -0.171 1.783", "O -2.444 2.567 2.175", "O 0.419 -0.499 0.823", "O -0.287 3.837 0.905", "H -1.219 1.562 -0.995", "H -2.003 -0.120 -2.501", "H 0.026 1.041 -2.968", "H -1.968 -3.387 -0.948", "H 0.136 -4.483 -0.695", "H -0.925 -3.479 1.199", "H 3.585 -0.958 0.094", "H 3.249 -2.731 -1.474", "H 3.220 -0.464 -2.214", "H 2.293 1.930 1.335", "H -2.656 -0.520 1.100", "H -1.143 -0.301 1.417", "H -1.692 3.006 1.717", "H -2.310 1.605 2.013", "H 1.175 0.990 0.769", "H 0.887 -1.020 1.495", "H 0.411 3.138 0.808", "H -0.544 4.056 -0.004"], "saddle 2": ["Si -0.170 -0.721 -1.814", "Si -1.669 0.967 -1.177", "Si -0.628 3.068 -1.197", "Si -2.674 0.499 0.881", "H -0.113 0.981 0.286", "O 0.428 -2.233 2.403", "O -2.984 0.979 -2.273", "O 1.465 0.091 1.658", "O 2.327 -3.437 0.699", "O 3.393 -0.886 0.118", "H -0.088 -1.794 -0.787", "H -0.585 -1.379 -3.091", "H 1.204 -0.192 -2.032", "H -1.225 3.985 -2.217", "H 0.822 2.962 -1.518", "H -0.755 3.758 0.117", "H -4.156 0.345 0.770", "H -2.151 -0.771 1.455", "H -2.424 1.584 1.869", "H 0.788 -1.322 2.180", "H -2.771 1.142 -3.205", "H -0.477 -2.229 2.055", "H 0.560 0.614 0.878", "H 1.650 0.780 2.314", "H 3.162 -0.618 -0.784", "H 2.761 -2.601 0.419", "H 2.701 -0.448 0.699", "H 1.607 -3.123 1.292"], "the products' complex": ["Si 2.869 0.680 -1.353", "Si 1.096 -0.302 -0.139", "Si 1.831 -0.370 2.103", "Si 0.990 -2.543 -0.873", "H -2.263 -1.735 1.864", "O -0.306 0.493 -0.323", "O -1.527 1.526 1.763", "O -3.953 0.648 0.628", "O -2.421 -0.726 -1.296", "O -0.305 2.648 -1.867", "H 2.614 0.681 -2.822", "H 3.105 2.095 -0.946", "H 4.139 -0.066 -1.124", "H 3.131 -1.094 2.205", "H 2.041 0.998 2.658", "H 0.863 -1.064 2.998", "H 2.314 -3.209 -0.713", "H 0.618 -2.635 -2.314", "H -0.007 -3.345 -0.109", "H -3.531 0.143 -0.103", "H -1.023 1.153 0.975", "H -1.372 2.481 1.731", "H -1.535 -1.942 1.790", "H -3.180 1.029 1.102", "H -2.522 -0.426 -2.211", "H -1.587 -0.270 -0.963", "H 0.217 3.309 -1.390", "H -0.298 1.843 -1.272"]}, "run_times": ["search by a learned potential (OrbMol-v2) plus a model of solvation (28 atoms): 651 s on 32 vCPUs (Intel Xeon).", "convergence of saddles, with the descents to their ends, by B3LYP-D4 in C-PCM water, in PySCF, 4 runs (28 atoms): 586 to 1,348 s each on 8 vCPUs (AMD EPYC, Intel Xeon).", "relaxation of the lowest candidates by B3LYP-D4 in C-PCM water, in PySCF, 3 runs (28 atoms): 402 to 726 s each on 8 vCPUs (AMD EPYC, Intel Xeon).", "vibrations by B3LYP-D4 in C-PCM water, in PySCF, 7 runs (14 to 28 atoms): 98 to 1,331 s each on 16 vCPUs (AMD EPYC, Intel Xeon).", "def2-TZVPD single points in PySCF, in four functionals in SMD water, and in ωB97M-V also in C-PCM and a vacuum, 11 runs (2 to 28 atoms): 5 to 1,038 s each on 4 vCPUs (AMD EPYC, Intel Xeon).", "search by a learned potential (OrbMol-v2) plus a model of solvation, 3 runs (14 to 15 atoms): 21 to 384 s each on 16 vCPUs (AMD EPYC).", "relaxation of the lowest candidates by B3LYP-D4 in C-PCM water, in PySCF, 5 runs (2 to 15 atoms): 12 to 130 s each on 4 vCPUs (AMD EPYC).", "search by a learned potential (OrbMol-v2) plus a model of solvation, with no result as it stopped with an error: 64 s on 16 vCPUs (AMD EPYC).", "vibrations by B3LYP-D4 in C-PCM water, in PySCF, 3 runs (2 to 14 atoms): 4 to 258 s each on 4 vCPUs (AMD EPYC, Intel Xeon).", "search by a learned potential (OrbMol-v2) plus a model of solvation, 2 runs (2 to 3 atoms): 10 to 13 s each on 4 vCPUs (AMD EPYC)."]}